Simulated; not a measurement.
{"formula": "Ca5MgSe6", "space_group": "C2/m", "property": "lattice thermal conductivity", "of": {"temperature_K": 600}, "method": {"name": "the phonons' Boltzmann equation with three-phonon, four-phonon and isotope scattering, and wave-like tunnelling between branches, on forces from r²SCAN+rVV10", "program": "The DFT code, phono3py 4.13 and FourPhonon 1.3, with our own scripts for the force constants", "known_error": "In our test of r²SCAN near 300 K on 7 crystals with such strongly damped phonons, it was typically a factor of 1.4 from the measured value, and mostly too low."}, "notes": ["Ca and Mg are ordered here on sites with like surroundings, over which a real sample may mix them at random. The conductivity is the ordered model's. Scattering by disorder is left out, so the disordered alloy's may be several times lower, above all where it mixes unlike masses.", "The conductivity is a mean over directions, for the perfect lattice as it is at 0 K, whether or not that survives to this temperature.", "The force constants were fitted to the forces in 118 randomly displaced supercells, with Born charges found by perturbation theory with r²SCAN.", "The strongest bonds set the cubic forces' share, which says little of a loosely held atom.", "The carriers' medians are weighted by the heat that each mode carries, and that of the free path needn't be the product of the other two. These medians follow whichever modes still carry the heat, so more scattering can raise them.", "Branches are counted from the lowest at each wavevector.", "The phonons' mesh has 810 wavevectors, and a listed mode's share of the heat is that of all its equivalent wavevectors together. The modes nearest Γ also stand for the longer waves that the mesh misses, so their shares, and those of the lowest frequencies, depend on the mesh. The four-phonon rates are sampled at random, so the lifetime and share of a mode that is scattered mostly that way can be far off.", "Tunnelling between branches is in the conductivity, and is left out of the shares of the heat and of the medians.", "This cell is nearly made up of copies of a smaller one, whose branches it folds together, so tunnelling's share isn't settled. In our test, on structures that a learned potential relaxed and with its forces, practically pure MgO, Si and AlN in cells of 16 to 64 atoms got 11 to 25% less conductivity than in their own cells, and up to 22% of it counted as tunnelling, against under 1%.", "An element's sites are numbered in the order in which the structure lists them.", "Wavevectors q are in the reciprocal axes of the conventional cell. After ≡ comes the shortest equivalent one.", "The remaining notes are on the crystal's structure and ground state.", "The gap in r²SCAN+rVV10 is typically 20 to 30% too narrow, by our tests."], "caution": "Some of these results are doubtful; see the notes after them.", "values": {"conductivity_W_per_m_K": 3.2, "conductivity_by_axis_W_per_m_K": {"a": 3.3, "b": 3.2, "c": 3.2}, "principal_conductivities_W_per_m_K": [2.9, 3.2, 3.4], "isotopically_pure_conductivity_W_per_m_K": 3.2, "conductivity_in_100_nm_grains_W_per_m_K": 2.4, "conductivity_by_axis_within_one_100_nm_grain_W_per_m_K": {"a": 2.5, "b": 2.2, "c": 2.4}, "frequency_below_which_heat_is_carried_in_100_nm_grains_cm-1": {"50%": 75, "90%": 135}, "percent_of_heat_by_the_lowest_three_branches_in_100_nm_grains": 59, "lattice_thermal_diffusivity_mm2_per_s": 1.9, "isochoric_heat_capacity_MJ_per_m3_K": 1.64, "heat_carriers": {"median_free_path_nm": 18, "median_speed_km_per_s": 2.6, "median_lifetime_ps": 6.9, "percent_of_heat_capacity_that_carries_half_the_heat": 1.4}, "frequency_below_which_heat_is_carried_cm-1": {"50%": 58, "90%": 126}, "percent_of_heat_by_frequency_cm-1": {"0 to 20": 13, "20 to 40": 21, "40 to 60": 19, "60 to 80": 15, "80 to 100": 10, "100 to 120": 10, "120 to 140": 7, "140 to 160": 1, "over 160": 5}, "percent_of_heat_by_branch": {"1": 40, "2": 15, "3": 16, "4": 2, "5": 3, "6": 3, "7 to 36": 22}, "modes_that_carry_the_most_heat": [{"branch": 1, "at": "q = (0, 1/5, 0)", "equivalent_wavevectors": 2, "frequency_cm-1": 15, "speed_km_per_s": 2.8, "lifetime_ps": 300, "percent_of_heat": 5.5}, {"branch": 1, "at": "q = (1/9, 0, −1/9)", "equivalent_wavevectors": 2, "frequency_cm-1": 18, "speed_km_per_s": 2.7, "lifetime_ps": 190, "percent_of_heat": 3.2}, {"branch": 2, "at": "q = (1/9, 0, −1/9)", "equivalent_wavevectors": 2, "frequency_cm-1": 18, "speed_km_per_s": 2.7, "lifetime_ps": 180, "percent_of_heat": 3.1}, {"branch": 1, "at": "q = (1/9, 1/5, 0)", "equivalent_wavevectors": 4, "frequency_cm-1": 22, "speed_km_per_s": 2.8, "lifetime_ps": 80, "percent_of_heat": 2.4}, {"branch": 1, "at": "q = (0, 1/5, 1/9)", "equivalent_wavevectors": 4, "frequency_cm-1": 21, "speed_km_per_s": 2.8, "lifetime_ps": 74, "percent_of_heat": 2.2}, {"branch": 3, "at": "q = (0, 0, 1/9)", "equivalent_wavevectors": 2, "frequency_cm-1": 27, "speed_km_per_s": 4.9, "lifetime_ps": 33, "percent_of_heat": 1.8}, {"branch": 3, "at": "q = (1/9, 0, 0)", "equivalent_wavevectors": 2, "frequency_cm-1": 27, "speed_km_per_s": 4.9, "lifetime_ps": 32, "percent_of_heat": 1.8}, {"branch": 1, "at": "q = (1/9, 1/5, 1/9)", "equivalent_wavevectors": 4, "frequency_cm-1": 29, "speed_km_per_s": 2.6, "lifetime_ps": 67, "percent_of_heat": 1.5}], "heat_capacity_weighted_anharmonic_linewidth_percent_of_frequency": 5.1, "that_linewidth_without_four_phonon_scattering_percent": 2.3, "cubic_forces_at_classical_thermal_displacements_percent_of_harmonic": 26, "four_phonon_percent_of_heat_carrying_phonons_scattering": 20, "tunnelling_percent_of_conductivity": null}, "structure": {"cell": {"a": 7.151, "b": 12.388, "c": 7.148, "beta": 109.49}, "sites": [["Ca", "2a", 0, 0, 0], ["Ca", "4g", 0, 0.3319, 0], ["Ca", "4h", 0, 0.1663, 0.5], ["Mg", "2d", 0, 0.5, 0.5], ["Se", "4i", 0.2591, 0, 0.7428], ["Se", "8j", 0.2426, 0.3386, 0.7437]], "relaxed_in": "r²SCAN+rVV10", "starting_structure": "a calculated one from the Alexandria database"}, "ground_state": {"method": "r²SCAN+rVV10", "program": "dft", "energy_above_hull_meV_per_atom": 19, "magnetic_order": "none"}, "notes_on_the_results": {"notes": ["The direction of the lowest principal value lies 32° from the normal to a and b.", "The conductivity would be 29% higher without four-phonon scattering, and unchanged in the relaxation-time approximation.", "Our own correction for the longest sound waves, which phono3py's mesh samples poorly, gives 9% of the conductivity.", "The grains' walls are taken to scatter every phonon. The conductivity in grains includes 0.47 W/(m K) of tunnelling, which was calculated again with the walls' scattering added to the modes' widths. The values by axis within one grain include tunnelling.", "Tunnelling isn't calculated again for the mean values without four-phonon scattering and with one isotope of each element, but is held at 0.47 W/(m K).", "By the fitted force constants, the lowest optical mode at Γ is 98 cm⁻¹, with 95% of its kinetic energy on Se (95% on Se2); and the lowest mode of the waves that double the cell, at the zone-boundary point q = (1, 0, 0) ≡ (0, 1, 0), is 70 cm⁻¹, with 66% of its kinetic energy on Se (66% on Se2) and 34% on Ca (17% on Ca3 and 16% on Ca2). A mode can be low because its atoms are heavy, so these shares needn't show which atom is held most loosely.", "At 600 K its phonons are strongly damped. Heat then also shifts their frequencies, which is left out, and can change the value by a third or more.", "A separate calculation of its harmonic spectrum, by frozen waves, found no imaginary mode at its own wavevectors."]}, "run_times": {"this_property": ["Drawing of randomly displaced supercells: 2 s on 4 vCPUs (AMD EPYC).", "r²SCAN+rVV10 single point, 122 runs: from 9 s (36 atoms, 6 k-points) to 32 s (60 atoms, 12 k-points) on 16 vCPUs (AMD EPYC), summing to 34 min.", "r²SCAN DFPT permittivity and Born charges with their ground state (12 atoms, 36 k-points, further k-points of its own for the field's response): 35 s on 16 vCPUs (AMD EPYC).", "phono3py and FourPhonon, phonon Boltzmann transport with three-phonon scattering and randomly sampled four-phonon processes, after a fit of force constants to given forces (12 atoms, 810 three-phonon q-points): 8.5 min on 16 vCPUs (AMD EPYC).", "Together these used 11 vCPU-hours."]}}